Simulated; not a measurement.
{"formula": "Zr2Ni2Al", "space_group": "P4/mbm", "property": "Bader charges", "method": {"name": "r²SCAN, with Bader's analysis of the density", "program": "our DFT code", "known_error": "In our tests on over 100 crystals, our DFT code's and VASP's mean charges of an element differed by 0.01 e in the median, and by about 0.3 e at most, in perchlorates, where our DFT code's match a calculation with all the electrons."}, "notes": ["A Bader charge is not an oxidation state: in a salt it's usually smaller, and in an alloy it also counts how the atoms share the space.", "Our own script averages the atoms' charges, and gives any maximum of the density on a bond between two like atoms of a non-metal or metalloid to those atoms.", "Electrons between the atoms, as in an electride, count as an atom's unless the density has a maximum there."], "values": {"mean_charges_e": {"Zr": 1.47, "Ni": -1.52, "Al": 0.1}, "mean_basin_volumes_Å3": {"Zr": 14.1, "Ni": 18.1, "Al": 16.7}}, "structure": {"cell": {"a": 7.005, "c": 3.304}, "sites": [["Zr", "4g", 0.1735, 0.6735, 0], ["Ni", "4h", 0.3735, 0.8735, 0.5], ["Al", "2b", 0, 0, 0.5]], "relaxed_in": "r²SCAN", "starting_structure": "a calculated one from the Alexandria database"}, "ground_state": {"method": "r²SCAN", "program": "our DFT code", "energy_above_hull_meV_per_atom": 12, "magnetic_order": "none"}, "run_times": {"this_property": ["Our DFT code, r²SCAN single point with Bader charges (10 atoms, 500 k-points): 37 s on 4 vCPUs (AMD EPYC)."]}}